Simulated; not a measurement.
{"series": "Core levels after adsorption of compounds of Ru on Ir(111), with a quarter layer of O in fcc hollows (2×2)", "what_changes": "the ligands", "about": "These values are gathered from the members' own records, and the series may have further members that aren't given here. A pair of members is compared in the methods that have both. The methods disagree on it if two put it in opposite orders, each by more than any stated margin, and it's otherwise too close to tell if one is within that margin. Signs are counted likewise. A percentage is null where the mean size is within the margin. Agreement between methods doesn't show that they're right.", "quantities": [{"quantity": "Ru 3d5/2 binding energy from the Fermi level, in eV", "methods_and_checks": ["Plane-wave PAW DFT in VASP 6.6.1, as the difference of total energies with and without a core hole, corrected on a surface for the hole's periodic images. Each functional takes the same structure, which r²SCAN+rVV10 in our DFT code relaxed, mostly from a learned potential's proposal. Each element's binding energies are tied to one measured line, so the functionals' agreement on their size shows little, and it's their changes between members that test them. The runs have a frozen core, and on our test molecules r²SCAN's 2p shifts of Al, Si, P and S were on average 6 to 7% larger than all-electron PySCF's, by up to 0.6 eV, and some metals' were off by as large a share or more. A small shift whose initial- and final-state parts nearly cancel can be off by a larger one. A member with unlike atoms of an element gives the sort that its note names. Unless the quantity names an element, that atom can be of another element from one member to the next, as the one that binds comes first. Outside metals each face has its own zero, its vacuum level, so a change of binding energy between faces includes that of their potentials, and spectra wouldn't show it as it stands. Members can differ in their site and coverage, and their own records have the known errors."], "members": [{"member": "RuO4", "note": "3d5/2 of Ru in RuO4, bonded to 4 O; its sort is unchecked against measurements", "r²SCAN": 282.45, "RPBE": 282.26, "PBEsol": 282.23}, {"member": "RuCp2", "note": "3d5/2 of Ru in RuCp2, bonded to H and 10 C; its own record has a doubt; its sort is unchecked against measurements", "r²SCAN": 280.8, "RPBE": 280.77, "PBEsol": 280.67}, {"member": "Ru(EtCp)2", "note": "3d5/2 of Ru in Ru(EtCp)2, bonded to H and 10 C; its own record has a doubt; its sort is unchecked against measurements", "r²SCAN": 280.69, "RPBE": 280.66, "PBEsol": 280.56}], "agreement": {"margin": 0.1, "all methods": {"on_each_member's_sign": {"agree": 3, "disagree": 0}, "on_each_pair's_order": {"agree": 3, "disagree": 0}}, "RPBE against r²SCAN": {"on_each_member's_sign": {"agree": 3, "disagree": 0}, "on_each_pair's_order": {"agree": 3, "disagree": 0}, "mean_difference": -0.0833, "mean_absolute_difference_as_percent_of_the_mean_size": 0.0, "mean_absolute_difference_in_changes_between_members_as_percent_of_their_mean_size": 9.1}, "PBEsol against r²SCAN": {"on_each_member's_sign": {"agree": 3, "disagree": 0}, "on_each_pair's_order": {"agree": 3, "disagree": 0}, "mean_difference": -0.16, "mean_absolute_difference_as_percent_of_the_mean_size": 0.1, "mean_absolute_difference_in_changes_between_members_as_percent_of_their_mean_size": 5.1}}}, {"quantity": "shift of the named atom's line from the free molecule's, in eV", "methods_and_checks": ["Plane-wave PAW DFT in VASP 6.6.1, as the difference of total energies with and without a core hole, corrected on a surface for the hole's periodic images. Each functional takes the same structure, which r²SCAN+rVV10 in our DFT code relaxed, mostly from a learned potential's proposal. Each element's binding energies are tied to one measured line, so the functionals' agreement on their size shows little, and it's their changes between members that test them. The runs have a frozen core, and on our test molecules r²SCAN's 2p shifts of Al, Si, P and S were on average 6 to 7% larger than all-electron PySCF's, by up to 0.6 eV, and some metals' were off by as large a share or more. A small shift whose initial- and final-state parts nearly cancel can be off by a larger one. A member with unlike atoms of an element gives the sort that its note names. Unless the quantity names an element, that atom can be of another element from one member to the next, as the one that binds comes first. Outside metals each face has its own zero, its vacuum level, so a change of binding energy between faces includes that of their potentials, and spectra wouldn't show it as it stands. Members can differ in their site and coverage, and their own records have the known errors."], "members": [{"member": "RuO4", "note": "3d5/2 of Ru in RuO4, bonded to 4 O; counted from free RuO4's Ru bonded to 4 O; its sort is unchecked against measurements", "r²SCAN": -7.49, "RPBE": -7.15, "PBEsol": -6.88}, {"member": "RuCp2", "note": "3d5/2 of Ru in RuCp2, bonded to H and 10 C; counted from free RuCp2's Ru bonded to 10 C; its own record has a doubt; its sort is unchecked against measurements", "r²SCAN": 0.75, "RPBE": 0.58, "PBEsol": 0.69}, {"member": "Ru(EtCp)2", "note": "3d5/2 of Ru in Ru(EtCp)2, bonded to H and 10 C; counted from free Ru(EtCp)2's Ru bonded to 10 C; its own record has a doubt; its sort is unchecked against measurements", "r²SCAN": 0.92, "RPBE": 0.76, "PBEsol": 0.87}], "agreement": {"margin": 0.1, "all methods": {"on_each_member's_sign": {"agree": 3, "disagree": 0}, "on_each_pair's_order": {"agree": 3, "disagree": 0}}, "RPBE against r²SCAN": {"on_each_member's_sign": {"agree": 3, "disagree": 0}, "on_each_pair's_order": {"agree": 3, "disagree": 0}, "mean_difference": 0.00333, "mean_absolute_difference_as_percent_of_the_mean_size": 7.3, "mean_absolute_difference_in_changes_between_members_as_percent_of_their_mean_size": 6.1}, "PBEsol against r²SCAN": {"on_each_member's_sign": {"agree": 3, "disagree": 0}, "on_each_pair's_order": {"agree": 3, "disagree": 0}, "mean_difference": 0.167, "mean_absolute_difference_as_percent_of_the_mean_size": 7.9, "mean_absolute_difference_in_changes_between_members_as_percent_of_their_mean_size": 8.0}}}, {"quantity": "shift from the substrate's own line, of a surface atom that the species has changed, in eV", "methods_and_checks": ["Plane-wave PAW DFT in VASP 6.6.1, as the difference of total energies with and without a core hole, corrected on a surface for the hole's periodic images. Each functional takes the same structure, which r²SCAN+rVV10 in our DFT code relaxed, mostly from a learned potential's proposal. Each element's binding energies are tied to one measured line, so the functionals' agreement on their size shows little, and it's their changes between members that test them. The runs have a frozen core, and on our test molecules r²SCAN's 2p shifts of Al, Si, P and S were on average 6 to 7% larger than all-electron PySCF's, by up to 0.6 eV, and some metals' were off by as large a share or more. A small shift whose initial- and final-state parts nearly cancel can be off by a larger one. A member with unlike atoms of an element gives the sort that its note names. Unless the quantity names an element, that atom can be of another element from one member to the next, as the one that binds comes first. Outside metals each face has its own zero, its vacuum level, so a change of binding energy between faces includes that of their potentials, and spectra wouldn't show it as it stands. Members can differ in their site and coverage, and their own records have the known errors."], "members": [{"member": "RuO4", "note": "4f7/2 of surface Ir bonded to 9 Ir, and to O of the species; its sort is unchecked against measurements", "r²SCAN": -0.03, "RPBE": -0.03, "PBEsol": -0.02}, {"member": "RuCp2", "note": "4f7/2 of surface Ir bonded to 9 Ir, and to C of the species; its own record has a doubt; its sort is unchecked against measurements", "r²SCAN": -0.33, "RPBE": -0.32, "PBEsol": -0.32}, {"member": "Ru(EtCp)2", "note": "4f7/2 of surface Ir bonded to 9 Ir, and to C of the species; its own record has a doubt; its sort is unchecked against measurements", "r²SCAN": -0.33, "RPBE": -0.32, "PBEsol": -0.32}], "agreement": {"margin": 0.1, "all methods": {"on_each_member's_sign": {"agree": 2, "disagree": 0, "too_close_to_tell": 1}, "on_each_pair's_order": {"agree": 2, "disagree": 0, "too_close_to_tell": 1}}, "RPBE against r²SCAN": {"on_each_member's_sign": {"agree": 2, "disagree": 0, "too_close_to_tell": 1}, "on_each_pair's_order": {"agree": 2, "disagree": 0, "too_close_to_tell": 1}, "mean_difference": 0.00667, "mean_absolute_difference_as_percent_of_the_mean_size": 2.9, "mean_absolute_difference_in_changes_between_members_as_percent_of_their_mean_size": 3.3}, "PBEsol against r²SCAN": {"on_each_member's_sign": {"agree": 2, "disagree": 0, "too_close_to_tell": 1}, "on_each_pair's_order": {"agree": 2, "disagree": 0, "too_close_to_tell": 1}, "mean_difference": 0.01, "mean_absolute_difference_as_percent_of_the_mean_size": 4.3, "mean_absolute_difference_in_changes_between_members_as_percent_of_their_mean_size": 0.0}}}, {"quantity": "C 1s binding energy from the Fermi level, in eV", "methods_and_checks": ["Plane-wave PAW DFT in VASP 6.6.1, as the difference of total energies with and without a core hole, corrected on a surface for the hole's periodic images. Each functional takes the same structure, which r²SCAN+rVV10 in our DFT code relaxed, mostly from a learned potential's proposal. Each element's binding energies are tied to one measured line, so the functionals' agreement on their size shows little, and it's their changes between members that test them. The runs have a frozen core, and on our test molecules r²SCAN's 2p shifts of Al, Si, P and S were on average 6 to 7% larger than all-electron PySCF's, by up to 0.6 eV, and some metals' were off by as large a share or more. A small shift whose initial- and final-state parts nearly cancel can be off by a larger one. A member with unlike atoms of an element gives the sort that its note names. Unless the quantity names an element, that atom can be of another element from one member to the next, as the one that binds comes first. Outside metals each face has its own zero, its vacuum level, so a change of binding energy between faces includes that of their potentials, and spectra wouldn't show it as it stands. Members can differ in their site and coverage, and their own records have the known errors."], "members": [{"member": "RuCp2", "note": "1s of C in RuCp2, bonded to H, 2 C and Ru, and to Ir of the surface; its own record has a doubt; its sort is unchecked against measurements", "r²SCAN": 284.98, "RPBE": 285.06, "PBEsol": 285.13}, {"member": "Ru(EtCp)2", "note": "1s of C in Ru(EtCp)2, bonded to H, 2 C and Ru, and to Ir of the surface; its own record has a doubt; its sort is unchecked against measurements", "r²SCAN": 284.89, "RPBE": 284.97, "PBEsol": 285.04}], "agreement": {"margin": 0.1, "all methods": {"on_each_member's_sign": {"agree": 2, "disagree": 0}, "on_each_pair's_order": {"agree": 0, "disagree": 0, "too_close_to_tell": 1}}, "RPBE against r²SCAN": {"on_each_member's_sign": {"agree": 2, "disagree": 0}, "on_each_pair's_order": {"agree": 0, "disagree": 0, "too_close_to_tell": 1}, "mean_difference": 0.08, "mean_absolute_difference_as_percent_of_the_mean_size": 0.0, "mean_absolute_difference_in_changes_between_members_as_percent_of_their_mean_size": null}, "PBEsol against r²SCAN": {"on_each_member's_sign": {"agree": 2, "disagree": 0}, "on_each_pair's_order": {"agree": 0, "disagree": 0, "too_close_to_tell": 1}, "mean_difference": 0.15, "mean_absolute_difference_as_percent_of_the_mean_size": 0.1, "mean_absolute_difference_in_changes_between_members_as_percent_of_their_mean_size": null}}}]}